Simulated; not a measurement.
{"formula": "CuBSe2", "space_group": "C2/m", "property": "surface energy and work function", "of": {"face": "(1 1 0)", "termination": "half a plane of Cu, with Se at 1.50 Å beneath it as cut"}, "method": {"name": "r²SCAN on a slab", "program": "dft", "known_error": "In our r²SCAN tests, work functions were 0.2 eV too low on average and up to 0.7 (37 faces of 16 crystals), and five elements' mean surface energies within 21% of measurement; compounds' are untested."}, "notes": ["The surface stress is rough: in our test on one face of a metal, it went from 0.8 to 1.9 N/m with the mesh and the thickness.", "The cut leaves half of one plane on each side, and a face that ends in a whole plane can have very different values.", "The slab is bare and stoichiometric. A learned potential (PET-OMat) chose its cut and starting positions, from which r²SCAN relaxed it. A reconstruction may have been missed, and no other thickness was tried.", "The remaining notes are on the crystal's structure and ground state.", "r²SCAN puts Cu's and Ag's filled d levels too high, so such a compound's gap is typically 0.6 to 1.1 eV too narrow, and can close."], "caution": "Some of these results are doubtful; see the notes after them.", "values": {"surface_energy_J_per_m2": 0.3, "work_function_eV": 5.2, "tensile_surface_stress_averaged_over_directions_N_per_m": 0.3, "outer_atoms_move_out_from_slab_middle_A": {"Cu": -1.18}}, "structure": {"cell": {"a": 10.091, "b": 7.264, "c": 4.068, "beta": 95.25}, "sites": [["Cu", "4e", 0.25, 0.25, 0], ["B", "4i", 0.0398, 0, 0.3288], ["Se", "4g", 0, 0.2218, 0], ["Se", "4i", 0.2452, 0, 0.3774]], "relaxed_in": "r²SCAN", "starting_structure": "a calculated one from the Alexandria database", "slab": {"atoms": 48, "thickness_A": 17.7, "surface_cell": {"a": 7.17, "b": 7.68, "gamma": 113.7}}}, "ground_state": {"method": "r²SCAN", "program": "dft", "energy_above_hull_meV_per_atom": 99, "magnetic_order": "none"}, "notes_on_the_results": {"notes": ["Relaxing forms new Cu–Se bonds of 2.26 Å in place of severed ones.", "It moves Cu atoms by up to 2.0 Å, so the values are of a face that has rearranged, and may no longer end as it was cut.", "The atoms of so soft a crystal can stay where the learned potential left them, with forces under the limit, so the outer atoms' moves are unsure.", "The cut breaks 7.9 Cu–Se (2.38 to 2.53 Å) bonds per nm², besides 4.0 Cu–Se (3.11 Å) contacts, for the two new faces together.", "Another cut of this face gives 0.33 J/m².", "The remaining notes are on the crystal's structure and ground state.", "Another structure of this formula, one from the Materials Project in space group I-42d, lies 57 meV per atom below the crystal."]}, "run_times": {"this_property": ["The learned potential PET-OMat, first guess at the structure, which DFT may not use (8 atoms): 10 s on 4 vCPUs (AMD EPYC).", "The learned potential PET-OMat, screening and relaxations of candidate slabs, 3 runs (at most 112 atoms): from 86 s (1 face) to 5.1 min (13 faces) on 16 vCPUs, summing to 8.3 min.", "r²SCAN relaxation in a fixed cell, 4 runs (cell with vacuum): from 53 s (32 atoms, 30 k-points, 5 steps) to 3.1 min (48 atoms, 30 k-points, 7 steps) on 16 vCPUs (Intel Xeon), summing to 7.9 min.", "r²SCAN single point, 7 runs: from 15 s (8 atoms, 1,456 k-points) to 3.0 min (24 atoms, 112 k-points, cell with vacuum) on 16 vCPUs, summing to 9.8 min.", "Together these used 6.9 vCPU-hours.", "These runs were for 4 cuts of its faces together."]}}